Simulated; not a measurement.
{"formula": "CaPt4B", "space_group": "P6/mmm", "property": "plasma frequency and Fermi velocity", "method": {"name": "r²SCAN", "program": "The DFT code and BoltzTraP2 26.3.1", "known_error": "In our tests on 28 metals, its plasma frequencies missed the measured ones by 13% in the median and were mostly too high, most of all in the magnets Fe and FeSn, at 1.7 and 2.6 times the measured."}, "notes": ["BoltzTraP2 interpolated the bands from 231 irreducible k-points. The sums over the Fermi surface are at 300 K, without spin–orbit coupling. The plasma frequency is Drude's, unscreened. All electrons are taken to have one mean free path λ, which isn't calculated. Correlations that make electrons heavier are left out."], "structure": {"cell": {"a": 5.453, "c": 7.552}, "sites": [["Ca", "1a", 0, 0, 0], ["Ca", "1b", 0, 0, 0.5], ["Pt", "2c", "1/3", "2/3", 0], ["Pt", "6i", 0.5, 0, 0.3019], ["B", "2d", "1/3", "2/3", 0.5]], "relaxed_in": "r²SCAN", "starting_structure": "a calculated one from the Open Quantum Materials Database"}, "values": {"plasma_frequency_eV": 4.49, "rms_fermi_velocity_1e5_m_per_s": 5.4, "resistivity_times_mean_free_path_1e-16_ohm_m2": 13.9, "lowest_plasma_frequency_eV": 3.98, "highest_plasma_frequency_eV": 5.37, "resistivity_times_mean_free_path_along_best_axis_1e-16_ohm_m2": 10.2, "resistivity_times_mean_free_path_along_worst_axis_1e-16_ohm_m2": 16.9}, "ground_state": {"method": "r²SCAN", "program": "dft", "energy_above_hull_meV_per_atom": 22, "magnetic_order": "none"}, "notes_on_the_results": {"notes": ["The plasma frequency is 3.98 eV in the ab plane and 5.37 along c, with a root mean square of 4.49. On their own k-mesh, these sums have 0.43 states per eV and atom at the Fermi level.", "The resistivity times λ is 16.9 × 10⁻¹⁶ Ω m² in the ab plane and 10.2 along c, with a harmonic mean of 13.9."]}, "run_times": {"this_property": ["r²SCAN single point with band energies (12 atoms, 294 k-points, bands at 48 k-points): 20 s on 4 vCPUs (AMD EPYC).", "r²SCAN single point with band energies, 4 runs (12 atoms, 294 k-points): from 9 s (bands at 95 k-points) to 20 s (bands at 320 k-points) on 16 vCPUs (AMD EPYC), summing to 59 s.", "BoltzTraP2, band interpolation and Boltzmann transport, 3 runs (12 atoms, 7 bands): from 6 s (48 irreducible k-points) to 9 s (231 irreducible k-points) on 4 vCPUs (Intel Xeon), summing to 23 s.", "Together these used 19 vCPU-minutes."]}}